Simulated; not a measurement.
{"material": "P6₃/mmc CuS(0001) on P6/mmm LaCu₂(0001)", "family": "joints between two conductors", "design": {"substrate": "LaCu2", "film": "CuS", "fit": 1}, "method": "One abrupt interface between two stoichiometric slabs in vacuum, at 0 K, with the film strained to the substrate. Indices are on the axes of each space group's standard setting. Each crystal was relaxed beforehand in r²SCAN+rVV10 in VASP. The learned potential PET-MAD ranked its faces and endings, and with D3 chose the arrangement, and but for magnetic metals and some other magnets set the film's thinning and inner displacements and each slab's far face, which DFT holds as they are. r²SCAN+rVV10 in our DFT code (PAW, 480 eV, dipole correction) relaxed up to 6 Å on each side of the interface, and the same atoms of each slab alone, for up to three pairs of endings. The values are those of the pair with the highest work of separation less the cost of its two cuts, which is the potential's less what the bare slabs gain in DFT.", "check_against_measurements": {"summary": "The works were compared with published values for 30 pairs. The 6 pairs of solid elements, whose values rest on estimated surface energies, were 0.27 J/m² off (root mean square), but the 24 of a metal on a carbide, nitride or boride, mostly measured as liquid drops and then raised by 28% (the median by which the solid metals' calculated surface energies exceed their liquids' measured surface tensions), were 1.3 J/m² too high on average, and their differences hardly beat predicting none (1.15 against 1.26 J/m²). The work functions of 41 faces, nearly all of elements, were 0.31 eV off, and 0.11 eV too low on average. Works between other compounds, and the distance, are unchecked. About a fifth of the library was added after this comparison: most of its magnets, ordered alloys and semimetals, every crystal of over 24 atoms, and those with Pr, Nd or a noble gas.", "properties": {"work of separation": {"bar": "missed, with an error in a change of 1.18 J/m², against a bar of 0.45 and 1.44 for predicting no change", "least_change_taken_as_resolved": "1.45 J/m²"}, "contact potential": {"bar": "missed, with an error in a change of 0.41 eV, against a bar of 0.30 and 0.82 for predicting no change", "least_change_taken_as_resolved": "0.45 eV"}}}, "warnings": ["Nothing tests how far the two crystals would react in time, or whether this interface could be grown. Other faces, endings or oxygen contents can give very different values."], "caution": "Some of these results are doubtful; see the notes after them.", "substrate": {"formula": "LaCu2", "space_group": "P6/mmm", "lattice_lengths_A": [4.283, 4.283, 3.848], "face": "(0001)", "cells_in_the_ending": 1, "outer_planes_before_relaxing": "La, Cu₂ at 1.9 Å", "on_the_relaxed_bare_face": "each element's outermost atom lies at a depth of 0.0 Å for La and 1.7 Å for Cu", "bare_work_function_eV": 2.75}, "film": {"formula": "CuS", "space_group": "P6_3/mmc", "lattice_lengths_A": [3.755, 3.755, 16.253], "face": "(0001)", "cells_in_the_ending": 1, "outer_planes_before_relaxing": "Cu, S at 0.7 Å, S at 2.8 Å", "on_the_relaxed_bare_face": "each element's outermost atom lies at a depth of 0.0 Å for Cu and 0.2 Å for S", "note": "The lattice lengths are the unstrained crystal's, and the bare levels the strained film's.", "bare_work_function_eV": 3.65}, "fit": "4 cells of CuS(0001) on 3 of LaCu₂(0001), with [2-1-10] along [1-100], in 47.7 Å² and 75 atoms; the film is strained by −1.2% and −1.2% in the plane and +0.6% along its normal", "values": {"work_of_separation_J_per_m2": 3.8, "shortest_distance_across_A": 2.62, "contact_potential_eV": 0.91}, "standard_errors": {}, "definitions": {"work_of_separation_J_per_m2": "The energy to part the interface into two relaxed slabs, with the film still strained.", "shortest_distance_across_A": "The shortest distance between an atom of the substrate and one of the film.", "contact_potential_eV": "The film's work function less the substrate's, on the bare faces that join."}, "search": ["the learned potential PET-MAD, with D3's dispersion, relaxed 32 placings of 4 pairs of endings, and has a work of separation of 3.92 J/m² for this one", "LaCu₂ ends, before relaxing and in one cell of its face, in La, Cu₂ at 1.9 Å", "CuS ends, before relaxing and in one cell of its face, in Cu, S at 0.7 Å, S at 2.8 Å"], "other_endings": ["in the same DFT with CuS ending in CuS, Cu at 2.3 Å, which ranks 1.19 J/m² behind: contact potential +2.79 eV and work of separation 2.61 J/m², with a bare work function of 5.54 eV for CuS and S–La nearest across (its joined cell's furthest atom, of Cu, moved 0.82 Å)"], "bonding": "shortest distance across 2.62 Å (S–La, the film's atom first); contacts within 1.17 times their covalent radii and 0.7 Å of both atoms' shortest: S–La 21.0 per nm² at 2.62–3.30 Å, Cu–La 4.2 per nm² at 3.07–3.16 Å", "structure": {"cell_A": [[0.0, 7.419, 0.0], [-6.425, -3.709, 0.0], [0.0, 0.0, 40.32]], "symbols": "Cu Cu La Cu Cu La Cu Cu La Cu Cu La Cu Cu La Cu Cu La Cu Cu La Cu Cu La Cu Cu La Cu S Cu S S Cu Cu S Cu S S Cu Cu S Cu S S Cu Cu S Cu S S Cu Cu S Cu S S Cu Cu S Cu S S Cu Cu S Cu S S Cu Cu S Cu S S Cu", "substrate_atoms": 27, "positions_from_the_learned_potential_A": [[-4.28, 2.48, 7.26], [-2.14, 1.25, 7.26], [-4.28, 0.0, 9.02], [-4.28, 2.48, 10.95], [-2.14, 1.24, 10.94], [-4.29, -0.01, 12.83], [-4.28, 2.47, 14.55], [-2.12, 1.23, 14.69], [-4.24, 0.17, 16.79], [-6.42, -1.23, 7.26], [-4.28, -2.46, 7.26], [-6.42, -3.7, 9.02], [-0.0, 2.48, 10.95], [-4.28, -2.47, 10.94], [-0.02, 0.01, 12.84], [-0.0, 2.48, 14.75], [-4.29, -2.45, 14.65], [-6.24, 3.58, 16.86], [-2.14, -1.23, 7.26], [-6.42, 1.25, 7.26], [-2.14, 3.71, 9.02], [-2.14, -1.23, 10.95], [-6.42, 1.24, 10.94], [-2.13, 3.72, 12.82], [-2.14, -1.22, 14.74], [-0.0, 4.94, 14.68], [-2.3, 3.7, 16.72], [-1.25, 1.0, 33.06], [-0.18, 6.56, 33.04], [-0.17, 6.56, 30.76], [-2.31, -0.86, 29.99], [-2.32, -0.85, 27.9], [-1.24, 1.01, 27.18], [-0.17, 6.57, 24.86], [-1.24, 1.0, 24.86], [-1.32, 0.94, 22.44], [-2.33, -0.89, 21.62], [-0.67, 4.63, 18.6], [-5.4, 1.5, 19.9], [-1.25, 4.71, 33.06], [-0.18, 2.85, 33.04], [-0.17, 2.85, 30.76], [-2.31, 2.85, 29.99], [-2.32, 2.86, 27.9], [-1.24, 4.71, 27.18], [-0.17, 2.86, 24.86], [-1.24, 4.71, 24.86], [-1.27, 4.76, 22.48], [-2.28, 2.88, 21.83], [-1.49, 0.94, 18.6], [-5.93, -2.55, 19.7], [-4.46, -0.86, 33.06], [-3.39, 4.71, 33.04], [-3.38, 4.71, 30.76], [-5.53, -2.71, 29.99], [-5.53, -2.7, 27.9], [-4.46, -0.85, 27.18], [-3.39, 4.71, 24.86], [-4.46, -0.85, 24.86], [-4.4, -0.88, 22.42], [-5.58, -2.69, 21.83], [-4.15, 2.43, 18.38], [-1.92, 2.92, 19.68], [-4.46, 2.85, 33.06], [-3.39, 1.0, 33.04], [-3.38, 1.0, 30.76], [-5.53, 1.0, 29.99], [-5.53, 1.01, 27.9], [-4.46, 2.86, 27.18], [-3.39, 1.0, 24.86], [-4.46, 2.86, 24.86], [-4.43, 2.91, 22.42], [-5.5, 1.01, 21.97], [-4.23, -1.96, 18.33], [-2.26, -1.15, 19.37]], "relaxed_positions_A": [[-4.28, 2.48, 7.26], [-2.14, 1.25, 7.26], [-4.28, 0.0, 9.02], [-4.28, 2.48, 10.95], [-2.14, 1.24, 10.94], [-4.28, -0.01, 12.83], [-4.28, 2.48, 14.6], [-2.11, 1.23, 14.71], [-4.23, 0.2, 16.85], [-6.42, -1.23, 7.26], [-4.28, -2.46, 7.26], [-6.42, -3.7, 9.02], [-0.0, 2.48, 10.95], [-4.28, -2.47, 10.94], [-0.01, 0.01, 12.83], [0.0, 2.48, 14.75], [-4.29, -2.44, 14.68], [-6.24, 3.57, 16.88], [-2.14, -1.23, 7.26], [-6.42, 1.25, 7.26], [-2.14, 3.71, 9.02], [-2.14, -1.23, 10.95], [-6.42, 1.24, 10.94], [-2.14, 3.72, 12.82], [-2.13, -1.22, 14.73], [-0.0, 4.93, 14.69], [-2.31, 3.7, 16.75], [-1.26, 1.0, 33.12], [-0.19, 6.56, 33.1], [-0.18, 6.56, 30.82], [-2.32, -0.86, 30.06], [-2.32, -0.85, 27.97], [-1.25, 1.0, 27.25], [-0.18, 6.57, 24.92], [-1.25, 1.0, 24.92], [-1.34, 0.9, 22.46], [-2.32, -0.92, 21.59], [-0.65, 4.61, 18.62], [-5.43, 1.53, 19.96], [-1.26, 4.71, 33.12], [-0.19, 2.85, 33.1], [-0.18, 2.85, 30.82], [-2.32, 2.85, 30.06], [-2.32, 2.86, 27.97], [-1.25, 4.71, 27.25], [-0.18, 2.86, 24.92], [-1.25, 4.71, 24.92], [-1.27, 4.76, 22.53], [-2.27, 2.87, 21.85], [-1.51, 0.95, 18.57], [-5.97, -2.47, 19.71], [-4.47, -0.86, 33.12], [-3.4, 4.71, 33.1], [-3.39, 4.71, 30.82], [-5.53, -2.71, 30.06], [-5.53, -2.7, 27.97], [-4.46, -0.85, 27.25], [-3.39, 4.71, 24.92], [-4.46, -0.85, 24.92], [-4.4, -0.91, 22.38], [-5.59, -2.71, 21.83], [-4.14, 2.45, 18.46], [-1.92, 2.93, 19.7], [-4.47, 2.85, 33.12], [-3.4, 1.0, 33.1], [-3.39, 1.0, 30.82], [-5.53, 1.0, 30.06], [-5.53, 1.0, 27.97], [-4.46, 2.86, 27.25], [-3.39, 1.0, 24.92], [-4.46, 2.86, 24.92], [-4.42, 2.9, 22.37], [-5.5, 0.99, 22.03], [-4.24, -1.97, 18.33], [-2.24, -1.17, 19.32]], "largest_force_eV_per_A": 0.016}, "notes_on_the_results": {"warnings": ["The joined cell has rearranged, moving an atom of S in CuS by 3.6 Å, and another search could end elsewhere.", "The crystals have begun to react or mix, and the values include that. These atoms have lost at least half of their shortest bonds to their own crystal, and are bonded to the other: 1 S of CuS (from S to La) and 1 S of CuS (from Cu to La)."]}, "run_times": ["structure search with the learned potential PET-MAD and D3 (75 atoms): 232 s on 16 vCPUs (AMD EPYC).", "r²SCAN+rVV10 relaxation of a slab in our DFT code, 4 runs (48 to 75 atoms): 59 to 273 s each on 16 vCPUs (AMD EPYC, Intel Xeon).", "r²SCAN+rVV10 single point of a slab in our DFT code, 4 runs (48 to 75 atoms): 64 to 207 s each on 16 vCPUs (AMD EPYC, Intel Xeon).", "r²SCAN+rVV10 relaxation of a slab in our DFT code (27 atoms): 170 s on 16 vCPUs (Intel Xeon).", "r²SCAN+rVV10 single point of a slab in our DFT code (27 atoms): 110 s on 16 vCPUs (AMD EPYC)."]}